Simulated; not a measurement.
{"formula": "Sc4SnSbN2", "space_group": "P-6m2", "property": "relaxed structure and formation energy", "method": {"name": "r²SCAN", "program": "dft", "known_error": "On compounds other than oxides and halides in our tests, it missed measured formation enthalpies by 0.06 eV per atom and volumes by 1.6% on average. Its competing phases and elements may have used any of our builds. Put on one zero, their energies agreed within 0.13 meV per atom in nine of ten, but about one magnetic run in fifty ended in another state."}, "notes": ["A learned potential took the relaxation's first steps, and DFT finished it. No distortion of lower symmetry was looked for, except any that an order of spins or orbitals brings, so the crystal may be unstable against one.", "The values with spin–orbit coupling rest on a further run, with no atom moved. All the others leave it out.", "The hull is built from a list of measured and predicted phases of these elements, in the same method. Most of those were relaxed by a learned potential and then loosely by DFT, which in a few left the potential's cell as it was.", "In our tests the cohesive energies of 22 transition metals missed by 0.4 eV per atom on average, and a compound carries its elements' errors in proportion.", "The states at the Fermi level are averaged over about 0.1 eV.", "A label such as Sc1 counts that element's sites, in the structure's order.", "Our list of phases has no other structure of this formula, so none was compared."], "structure": {"cell": {"a": 3.318, "c": 14.183}, "sites": [["Sc", "2g", 0, 0, 0.3352], ["Sc", "2h", "1/3", "2/3", 0.1698], ["Sn", "1a", 0, 0, 0], ["Sb", "1d", "1/3", "2/3", 0.5], ["N", "2i", "2/3", "1/3", 0.2533]], "relaxed_in": "r²SCAN", "before_relaxation": {"source": "a calculated one from the Open Quantum Materials Database", "space_group": "P-6m2", "cell": {"a": 3.314, "c": 14.225}, "sites": [["Sc", "2g", 0, 0, 0.3352], ["Sc", "2h", "1/3", "2/3", 0.1696], ["Sn", "1a", 0, 0, 0], ["Sb", "1d", "1/3", "2/3", 0.5], ["N", "2i", "2/3", "1/3", 0.2524]]}}, "values": {"formation_energy_eV_per_atom": -1.406, "energy_above_hull_meV_per_atom": 138, "cohesive_energy_eV_per_atom": 5.34, "band_gap_eV": 0.0, "states_at_fermi_level_per_eV_per_atom": 0.52, "unenhanced_sommerfeld_coefficient_mJ_per_K2_per_mol_of_atoms": 1.23, "density_g_per_cm3": 5.51, "volume_Å3_per_atom": 16.9, "magnetic_order": "none", "formation_energy_with_spin_orbit_eV_per_atom": -1.406, "band_gap_with_spin_orbit_eV": 0.0, "states_at_fermi_level_with_spin_orbit_per_eV_per_atom": 0.52, "dimensions_of_bonding": 3, "is_polar": false, "nearest_neighbours_Å": {"Sc–N": 2.24, "Sc–Sb": 3.02, "Sc–Sn": 3.08}, "neighbours": {"Sc1": "3 N at 2.24 Å, 3 Sb at 3.02 Å and 9 Sc (3 at 3.03 and 6 at 3.32 Å)", "Sc2": "3 N at 2.25 Å, 9 Sc (3 at 3.03 and 6 at 3.32 Å) and 3 Sn at 3.08 Å", "Sn": "6 Sc at 3.08 Å and 6 Sn at 3.32 Å [anticuboctahedron]", "Sb": "6 Sc at 3.02 Å and 6 Sb at 3.32 Å [anticuboctahedron]", "N": "6 Sc (3 at 2.24 and 3 at 2.25 Å) [NSc₆ octahedron, angles 85 to 96°]"}, "lowest_mixture_of_other_formulas": [{"formula": "ScN", "space_group": "Fm-3m", "share_of_atoms": 0.5, "formation_energy_eV_per_atom": -2.18, "structure_is_from": "the Materials Project"}, {"formula": "ScSb", "space_group": "Fm-3m", "share_of_atoms": 0.25, "formation_energy_eV_per_atom": -1.121, "structure_is_from": "the Materials Project"}, {"formula": "ScSn", "space_group": "I4_1/amd", "share_of_atoms": 0.25, "formation_energy_eV_per_atom": -0.695, "structure_is_by_analogy": true}], "energy_above_that_mixture_meV_per_atom": 138}, "notes_on_the_results": {"notes": ["Through its 3 N, each Sc shares edges with 3 Sc, and corners with 9 Sc (Sc–N–Sc 95 to 179°). That count leaves out Sn and Sb.", "The formation energy is relative to hcp Sc (ferromagnetic in r²SCAN, unlike the real metal; the moments lower that metal by about 40 meV per Sc atom), grey Sn, rhombohedral Sb and N₂ molecules.", "No lower state came from starting with parallel or opposed spins."]}, "run_times": {"relaxation_and_ground_state": ["The learned potential PET-MAD, first guess at the structure, which DFT may not use (8 atoms): 14 s on 4 vCPUs (AMD EPYC).", "r²SCAN single point, 10 runs (8 atoms): from 9 s (363 k-points, light settings) to 41 s (363 k-points, spin-polarised, light settings) on 4 vCPUs (Intel Xeon), summing to 3.7 min.", "r²SCAN single point, 2 runs (16 atoms, 288 k-points, spin-polarised, light settings): 25 to 27 s each on 16 vCPUs (Intel Xeon).", "r²SCAN relaxation (8 atoms, 363 k-points, 6 steps): 29 s on 4 vCPUs (Intel Xeon).", "r²SCAN relaxation (8 atoms, 900 k-points, 5 steps): 22 s on 16 vCPUs (Intel Xeon).", "r²SCAN single point with band energies (8 atoms, 432 k-points, bands at 150 k-points): 37 s on 4 vCPUs (Intel Xeon).", "r²SCAN single point with density of states (8 atoms, 162 k-points, 1,296-point k-mesh for the density of states): 21 s on 4 vCPUs (Intel Xeon).", "r²SCAN+SOC single point with density of states (8 atoms, 162 k-points, 1,296-point k-mesh for the density of states): 20 s on 16 vCPUs (Intel Xeon).", "Together these used 47 vCPU-minutes."]}}